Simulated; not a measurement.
{"formula": "NdCr4Al8", "space_group": "I4/mmm", "property": "plasma frequency and Fermi velocity", "method": {"name": "r²SCAN", "program": "Our DFT code and BoltzTraP2 26.3.1", "known_error": "In our tests on 28 metals, its plasma frequencies missed the measured ones by 13% in the median and were mostly too high, most of all in the magnets Fe and FeSn, at 1.7 and 2.6 times the measured."}, "notes": ["BoltzTraP2 interpolated the bands from 343 irreducible k-points. The sums over the Fermi surface are at 300 K, without spin–orbit coupling. The plasma frequency is Drude's, unscreened. All electrons are taken to have one mean free path λ, which isn't calculated. Correlations that make electrons heavier are left out.", "These are the figures of the magnetic order that is given, and can change much with that order.", "The remaining notes are on the crystal's structure and ground state.", "Nd is calculated as trivalent, with its 4f electrons held in the core, so their moment and levels are left out. Its PAW file is pslibrary's, regenerated with an added f projector that was set by agreement with VASP.", "r²SCAN puts the magnetic metals Cr, Fe and Co too low in energy beside many of their compounds, so one that has been made can seem unstable, most of all where that element is among its competing phases.", "r²SCAN can give a metal moments that are too large, or that the real one lacks, and can choose the wrong order."], "values": {"plasma_frequency_eV": 2.08, "rms_fermi_velocity_1e5_m_per_s": 3.31, "resistivity_times_mean_free_path_1e-16_ohm_m2": 39.0, "lowest_plasma_frequency_eV": 1.67, "highest_plasma_frequency_eV": 2.26, "resistivity_times_mean_free_path_along_best_axis_1e-16_ohm_m2": 33.5, "resistivity_times_mean_free_path_along_worst_axis_1e-16_ohm_m2": 57.9}, "structure": {"cell": {"a": 9.092, "c": 5.212}, "sites": [["Nd", "2a", 0, 0, 0], ["Cr", "8f", 0.25, 0.25, 0.25], ["Al", "8i", 0.3505, 0, 0], ["Al", "8j", 0.2724, 0.5, 0]], "relaxed_in": "r²SCAN", "starting_structure": "a calculated one from the Materials Project"}, "ground_state": {"method": "r²SCAN", "program": "our DFT code", "energy_above_hull_meV_per_atom": 4, "magnetic_order_without_4f_moments": "antiferromagnetic"}, "notes_on_the_results": {"notes": ["The plasma frequency is 2.26 eV in the ab plane and 1.67 along c, with a root mean square of 2.08. On their own k-mesh, these sums have 0.25 states per eV and atom at the Fermi level.", "The resistivity times λ is 33.5 × 10⁻¹⁶ Ω m² in the ab plane and 57.9 along c, with a harmonic mean of 39.0."]}, "run_times": {"this_property": ["Our DFT code, r²SCAN single point with band energies, 7 runs (26 atoms, 250 k-points, spin-polarised): from 34 s (bands at 30 k-points) to 1.8 min (bands at 320 k-points) on 16 vCPUs (AMD EPYC), summing to 8.2 min.", "BoltzTraP2, band interpolation and Boltzmann transport, 4 runs (26 atoms): from 3 s (14 bands, 30 irreducible k-points) to 5 s (16 bands, 343 irreducible k-points) on 4 vCPUs (AMD EPYC), summing to 15 s.", "Together these used 2.2 vCPU-hours."]}}